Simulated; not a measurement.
{"formula": "AuGa2", "space_group": "Fm-3m", "property": "the elastic constants, and the bulk, shear and Young's moduli", "method": {"name": "small strains, starting from the crystal as relaxed in AM05", "program": "VASP 6.6.1", "run_in": "AM05", "as_run": ["VASP strained the relaxed crystal, in AM05."], "in_general": "The cell is strained slightly along each independent direction, its atoms are relaxed, and the elastic constants are read from the stresses, in the ground state's own method and magnetic order. The moduli are Hill's means for a dense polycrystal at 0 K. They say how a perfect crystal gives at first, and nothing of when it yields or breaks. Our DFT code, VASP or ABINIT gives the forces and stresses, and our own scripts fit the constants to them. Outside our DFT code they also relax the atoms, and they correct VASP's stress for its cutoff."}, "notes": ["VASP strained the relaxed crystal, in AM05."], "structure": {"cell": {"a": 6.077}, "sites": [["Au", "4a", 0, 0, 0], ["Ga", "8c", 0.25, 0.25, 0.25]], "relaxed_in": "AM05", "starting_structure": "a measured one from the Crystallography Open Database"}, "values": {"bulk_modulus_in_GPa": 88, "shear_modulus_in_GPa": 19, "Young's_modulus_in_GPa": 54}, "notes_on_the_results": {"notes": ["Elastic constants in GPa (atoms relaxed under strains of about 2%): C₁₁ = 104, C₁₂ = 79.7, C₄₄ = 26.5.", "A polycrystal, by Hill's mean: bulk modulus 87.7 GPa, shear modulus 19.3 GPa, Young's modulus 54.0 GPa, Poisson's ratio 0.40."]}, "run_times": {"this_calculation": ["The learned potential PET-OMat, finite-difference Hessian to precondition DFT's relaxation, 2 runs (3 atoms): 8 to 9 s each on 4 vCPUs (AMD EPYC).", "VASP, AM05 relaxation in a fixed cell for the elastic constants, 2 runs (3 atoms, 17×17×17 k-mesh, 3 steps): 3.3 to 4.1 min each on 16 vCPUs (AMD EPYC).", "Together these used 2.0 vCPU-hours."]}}